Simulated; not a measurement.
{"formula": "LaNi2Al5", "space_group": "Immm", "property": "optical response and colour of a metal", "method": {"name": "r²SCAN", "program": "dft", "known_error": "In our tests on 21 metals, its reflectance near 633 nm missed the measured one by 4 percentage points in the median, but by 19 to 28 in copper, TiN and AuAl₂, and in an earlier test by 38 in VN."}, "notes": ["The spectrum is that of independent particles, without local fields or spin–orbit coupling. The free electrons' damping isn't calculated, but taken as 0.1 eV. The transitions between bands are smeared by 0.1 eV, and their lifetimes, which would smooth peaks and dips, are left out.", "A reflectance is a flat surface's at normal incidence, and the colour is that of its mirror reflection in daylight. They and ε are means over polarisations. The film is free-standing and has that mean ε, and the sunlight is AM1.5G. The sphere is far smaller than the wavelength, and a value for a range is a mean over photon energy.", "r²SCAN misplaces the f levels of La, so the transitions from or to them are unreliable.", "The lowest plasmon is taken as the first energy at which ε₁ rises through zero with an ε₂ under 2, or under 5 if that zero is sharp. The strongest peak of energy loss can lie far higher. Over 8 eV ε₁ often grazes zero, so the plasmon can be many eV wide, and another zero could have counted. Its energy hasn't been tested against measurement."], "values": {"unscreened_plasma_energy_of_free_electrons_eV": 4.88, "least_unscreened_plasma_energy_over_polarisations_eV": 4.36, "polarisation_of_plasmon_and_onset": "along a", "lowest_plasmon_eV": 14.64, "interband_onset_eV": null, "reflectance_percent": {"450 nm": 55, "550 nm": 57, "633 nm": 53, "650 nm": 52}, "permittivity_at_633_nm": {"ε1": 4.6, "ε2": 23}, "interband_ε2": {"0.5 eV": 35, "0.75 eV": 33, "1 eV": 24, "1.25 eV": 20, "1.5 eV": 20, "2 eV": 24, "3 eV": 15, "5 eV": 9.4}, "colour_CIELAB": {"L*": 79, "a*": -2, "b*": 1, "C*": 2}, "sunlight_absorbed_by_an_opaque_piece_percent": 42, "daylight_through_a_10_nm_film_percent": 19, "width_of_hyperbolic_range_eV": 0.0, "absorption_of_a_small_sphere_in_water_um2_per_um3": {"400 to 700 nm": 14, "700 to 1350 nm": 6.1}, "mean_interband_ε2_from_800_to_2500_nm": 26}, "structure": {"cell": {"a": 4.012, "b": 7.001, "c": 9.684}, "sites": [["La", "2a", 0, 0, 0], ["Ni", "4j", 0.5, 0, 0.2654], ["Al", "2d", 0.5, 0, 0.5], ["Al", "8l", 0, 0.189, 0.3388]], "relaxed_in": "r²SCAN", "starting_structure": "a calculated one from the Materials Project"}, "ground_state": {"method": "r²SCAN", "program": "dft", "energy_above_hull_meV_per_atom": 0, "magnetic_order": "none"}, "notes_on_the_results": {"notes": ["The free electrons' plasma energy is 4.88 eV (5.3 along a, 4.4 along b and 4.9 along c). The plasmon is given for light polarised along a, where the crystal conducts best. That polarisation's ε₁ first rises through zero at 1.59 eV, but with an ε₂ of 16 that is too damped to count as a plasmon. The lowest zero that is sharp, or has little loss, is the plasmon at 14.64 eV.", "Up to 8 eV, the mean ε₂ of the transitions between bands has a local peak of 24 at 2.1 eV. For light polarised along a, the ε₂ of the transitions between bands is already over 1 at 0.3 eV, the lowest energy that is looked at, so no onset is given. A clear window, in which it stays under 1 just above the plasmon, is looked for only where the plasmon lies under 5 eV.", "At 633 nm, depending on the polarisation, it reflects 49% along a, 56% along b and 55% along c, a contrast of 8 points by the unrounded values.", "The absorption of a small sphere of it in water has no strong, clear peak between 0.5 and 5 eV, but rises to 56 μm² per μm³ by 5 eV. The sphere's plasmon needs ε₁ near −3.5 and a small ε₂.", "From 1.01 eV to 1.59 eV, ε₁ is negative for one polarisation and positive for another, and that is the widest of several such stretches. But to count as hyperbolic it has to be larger in size than ε₂ in both, and no such range is 0.05 eV wide. Within that stretch it comes nearest at 1.37 eV, where ε is −4.4 + 17i along a, 5.6 + 22i along b and 2.1 + 24i along c."]}, "run_times": {"this_property": ["r²SCAN single point with independent-particle optics (8 atoms, 540 k-points, 63 empty bands): 24 min on 4 vCPUs (AMD EPYC)."]}}